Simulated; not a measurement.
{"material": "amorphous Si₆₈B₃₂ oxide", "family": "silicate glasses and oxynitrides", "design": {"base": "Si", "second": "B", "second_percent": 32, "third": null, "third_percent": 0, "fourth": null, "fourth_percent": 0, "nitrogen": 0}, "nominal_atomic_percent": {"B": 11.27, "O": 64.79, "Si": 23.94}, "method": "The learned potential PET-MAD-S 1.6 cooled 6 melts of about 100 atoms (starting temperature 4200 to 4500 K) at 120 K/ps, with its pressure corrected to DFT's, to 45% of their starting temperature, and then to 300 K in a few ps. r²SCAN+rVV10 then relaxed each glass's atoms and volume at 0 K. Springs kept the hot anions from pairing. So fast a quench leaves more disorder than a real glass has, and the composition may really crystallise or unmix. VASP then calculated the cells in r²SCAN+rVV10 at one k-point, without spin. A cell counts as relaxed if no force is over 0.15 eV/Å. A learned potential proposes how the ions follow a strain or a field, and directions in which it slides are pinned. That can leave one cell's modulus a fifth too high. The moduli are Voigt's averages, an upper bound. Neighbours are counted within 1.32 times the cation's usual distance to its three nearest anions, and their means are over the cations. The mean bond length averages each kind of bond's median. The formation energy is from the elements' crystals and molecules, whose runs had their own cutoff and k-meshes, with no correction. The electrons' responses are plain r²SCAN's. The spectrum is of independent electrons on a finer mesh, with the empty bands raised by HSE06's shift. Tauc's line is fitted where α is 30,000 to 200,000 per cm, and no gap is given where it ends well below the cells' lowest transitions. The index is at 633 nm, from ε∞ in a finite field, with that spectrum's dispersion.", "check_against_measurements": {"summary": "Against measurements on dense films and bulk glasses of oxides and oxynitrides, this method's mean error, and its root-mean-square error in a change, were: density 1% low and 5% (45 cases); Young's modulus 18% low and 21% (29 cases); index 1% high and 3% (34 cases); dielectric constant κ 3% low and 37% (76 cases); Tauc gap 13% low and 23% (31 cases, and 1 with no value). Over amorphous materials of all sorts, they were 1% high and 2% for 50 bond lengths, and 1% high and 13% for 53 coordination numbers. No formation energy or thermal conductivity was compared.", "properties": {"density": {"bar": "met", "least_change_taken_as_resolved": "12%"}, "Young's modulus": {"bar": "missed, with an error in a change of 21% (23% among films), against a bar of 11% and 64% for predicting no change", "least_change_taken_as_resolved": "26%"}, "refractive index": {"bar": "missed, with an error in a change of 4.1% among films, against a bar of 3.5% and 19% for predicting no change", "least_change_taken_as_resolved": "7%"}, "dielectric constant κ": {"bar": "missed, with an error in a change of 37% (45% among films), against a bar of 15% and 90% for predicting no change", "least_change_taken_as_resolved": "45%"}, "Tauc gap": {"bar": "missed, with an error in a change of 23%, against a bar of 9% and 39% for predicting no change", "least_change_taken_as_resolved": "26%"}, "mean bond length": {"bar": "missed, with an error in a change of 2.7% among films, against a bar of 2% and 22% for predicting no change", "least_change_taken_as_resolved": "4%"}, "mean coordination number": {"bar": "missed, with an error in a change of 13% (15% among films), against a bar of 10% and 69% for predicting no change", "least_change_taken_as_resolved": "17%"}}}, "density_g_per_cm3": {"mean": 2.133, "standard_error": 0.032, "cells": 6}, "youngs_modulus_gpa": {"mean": 51.257, "standard_error": 2.807, "cells": 6}, "refractive_index": {"mean": 1.46, "standard_error": 0.01, "cells": 4}, "static_dielectric_constant": {"mean": 3.588, "standard_error": 0.098, "cells": 4}, "tauc_gap_ev": {"mean": 8.263, "standard_error": 0.087, "cells": 4}, "mean_coordination": {"mean": 3.675, "standard_error": 0.011, "cells": 6}, "mean_bond_length_angstrom": {"mean": 1.554, "standard_error": 0.002, "cells": 6}, "formation_energy_ev_per_atom": {"mean": -2.835, "standard_error": 0.01, "cells": 6}, "reuss_lower_bound_on_youngs_modulus_gpa": 41.851, "neighbours": {"B": {"O": {"number": 2.985, "median_distance_angstrom": 1.368}}, "O": {"B": {"number": 0.521, "median_distance_angstrom": 1.368}, "Si": {"number": 1.477, "median_distance_angstrom": 1.62}}, "Si": {"O": {"number": 4.0, "median_distance_angstrom": 1.62}}}, "spectrum": {"note": "Near and below the gap it includes the defect states that so fast a quench leaves.", "photon_energy_ev": [7.3, 7.8, 8.3, 8.8, 9.3, 9.8, 10.3, 10.8, 11.3], "epsilon_2": [0.0, 0.007, 0.037, 0.151, 0.457, 0.928, 1.312, 1.48, 1.685]}, "notes_on_the_results": {"remarks": ["HSE06's highest filled and lowest empty levels at Γ, which may be a defect's, lie 6.74, 7.23, 7.37, 7.38 eV apart in the cells. It puts the six levels on each side of the gap 1.14 eV further apart, on average, than r²SCAN does.", "Tauc's line is fitted to the cells' mean r²SCAN spectrum of independent electrons, raised by that much, where α is 30,000 to 200,000 cm⁻¹. α first reaches 10,000 cm⁻¹ at 8.35 eV and 100,000 cm⁻¹ at 9.25 eV.", "The cells' own indices are 1.478, 1.447, 1.439, 1.474, and those cells' mean density is 2.119 g/cm³."]}, "run_times": ["melt and quench on the learned potential PET-MAD-S 1.6, 6 runs (97 to 102 atoms): 2,838 to 7,536 s each on 4 vCPUs (AMD EPYC, Intel Xeon).", "r²SCAN+rVV10 relaxation in VASP, 6 runs (97 to 102 atoms): 224 to 1,117 s each on 16 vCPUs (AMD EPYC, Intel Xeon).", "r²SCAN response to a field in VASP, 4 runs (97 to 102 atoms): 716 to 1,279 s each on 16 vCPUs (AMD EPYC, Intel Xeon).", "r²SCAN+rVV10 force constants in VASP, 4 runs (97 to 102 atoms): 377 to 779 s each on 16 vCPUs (AMD EPYC, Intel Xeon).", "r²SCAN+rVV10 elastic constants in VASP, 6 runs (97 to 102 atoms): 709 to 1,104 s each on 16 vCPUs (AMD EPYC, Intel Xeon).", "HSE06 levels in VASP, 4 runs (97 to 102 atoms): 144 to 156 s each on 16 vCPUs (AMD EPYC, Intel Xeon).", "r²SCAN optical spectrum in VASP, 4 runs (97 to 102 atoms): 311 to 654 s each on 16 vCPUs (AMD EPYC, Intel Xeon).", "r²SCAN response to a field in VASP (again, by damped steps, as the Born charges had missed their sum rule) (102 atoms): 1,024 s on 16 vCPUs (Intel Xeon)."]}